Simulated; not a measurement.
{"material": "amorphous Ge₂As₃Se₅", "nominal_atomic_percent": {"As": 30.0, "Ge": 20.0, "Se": 50.0}, "how_its_cells_were_made": "A learned potential (a NEP) cooled 6 melts of about 100 atoms (starting temperature 1200 K) at 0.7 K/ps, under 0.3 GPa, and another, PET-MAD, annealed them. VASP, in r²SCAN+rVV10 without spin, then relaxed each glass's atoms and volume at 0 K. The melts were cooled under a load, which was chosen to bring six trial glasses near their measured densities. So fast a quench leaves more disorder than a real glass has, and the composition may really crystallise or unmix.", "cell": "Number 4 of 6. One cell's values scatter about the glass's.", "atoms_in_the_cell": {"As": 30, "Ge": 20, "Se": 50}, "structure": {"method": "A learned potential's quench, last relaxed in r²SCAN+rVV10 by our DFT code.", "cubic_cell_side_angstrom": 14.177, "positions_angstrom": {"As": [[4.69, 13.43, 6.5], [6.18, 13.93, 13.04], [5.96, 3.51, 5.86], [12.97, 3.25, 4.36], [3.46, 1.37, 6.45], [9.82, 2.15, 0.93], [4.55, 9.97, 0.45], [14.09, 6.07, 7.85], [2.42, 7.03, 0.38], [2.39, 0.97, 4.25], [5.83, 13.56, 4.29], [2.28, 9.37, 1.21], [11.14, 8.79, 8.96], [1.94, 5.13, 3.9], [13.28, 0.02, 11.36], [0.3, 9.63, 5.28], [0.36, 6.9, 3.15], [13.91, 11.55, 6.88], [12.81, 9.33, 0.69], [9.96, 10.03, 10.8], [13.4, 7.1, 13.91], [14.18, 1.7, 8.0], [12.69, 6.47, 4.69], [10.05, 13.08, 12.59], [9.06, 7.29, 8.53], [1.83, 10.09, 13.02], [13.12, 7.98, 6.57], [12.54, 10.41, 3.93], [7.44, 0.73, 11.09], [2.01, 0.25, 8.16]], "Ge": [[2.32, 6.45, 7.6], [13.05, 5.18, 11.15], [9.56, 3.18, 4.88], [7.42, 4.25, 9.63], [0.13, 0.49, 13.62], [6.66, 3.47, 13.96], [11.23, 8.22, 3.86], [8.09, 9.42, 9.38], [8.98, 9.05, 1.1], [5.56, 4.73, 7.96], [5.67, 9.21, 2.53], [4.8, 6.42, 0.7], [2.85, 14.06, 11.6], [12.63, 0.47, 2.08], [5.01, 7.76, 9.51], [6.48, 6.8, 13.14], [13.92, 2.26, 10.4], [10.13, 9.89, 6.94], [7.37, 1.8, 6.98], [4.11, 12.04, 3.53]], "Se": [[11.56, 6.17, 12.76], [13.87, 12.92, 1.09], [11.36, 11.6, 5.75], [5.93, 9.71, 10.39], [8.86, 5.96, 10.55], [5.93, 6.86, 2.76], [13.91, 7.09, 10.01], [4.6, 1.14, 3.23], [8.89, 2.71, 8.57], [10.32, 3.74, 2.72], [6.29, 2.85, 11.47], [10.27, 14.17, 1.82], [7.43, 1.75, 1.18], [11.49, 3.48, 6.26], [4.49, 4.05, 0.48], [6.38, 14.14, 8.04], [0.97, 12.78, 10.87], [3.29, 6.46, 5.4], [3.11, 1.53, 9.9], [2.49, 7.87, 12.3], [5.14, 6.04, 11.24], [7.73, 8.81, 13.2], [7.92, 4.85, 5.37], [0.72, 3.91, 11.92], [8.18, 5.21, 13.81], [10.13, 7.19, 1.97], [11.86, 3.49, 10.05], [13.37, 5.54, 1.55], [9.41, 8.29, 5.34], [1.98, 12.76, 4.33], [4.26, 12.22, 1.14], [10.7, 10.56, 0.47], [7.74, 10.37, 2.64], [4.35, 9.85, 4.38], [12.5, 0.15, 8.47], [0.83, 3.82, 5.63], [2.5, 1.0, 13.65], [4.72, 12.59, 11.59], [10.01, 12.36, 10.27], [13.22, 2.28, 0.68], [2.88, 8.48, 8.77], [8.71, 1.01, 5.17], [7.9, 12.33, 13.51], [9.58, 1.21, 12.08], [13.82, 10.35, 8.77], [13.58, 10.22, 12.79], [3.32, 4.62, 8.81], [8.06, 10.9, 7.51], [13.03, 0.8, 4.4], [6.04, 7.01, 7.5]]}}, "density": {"method": "The volume that VASP's r²SCAN+rVV10 gave after the learned potential's quench.", "known_error": "It was about 4% under the measured density in 32 chalcogenide glasses and films.", "g_per_cm3": 4.46}, "thermal_conductivity": {"method": "Calculated by the harmonic theory of Allen and Feldman, in r²SCAN+rVV10 without spin, by our plane-wave PAW DFT code. That relaxed the cell's atoms again at its volume, to 0.003 eV/Å, and found its force constants by perturbation theory, at 300 eV and Γ. They were interpolated to 4×4×4 wavevectors, with the long-ranged forces of the Born charges. A mode's diffusivity sums its couplings to the others by the heat flux, and we gave that sum's delta function a Gaussian's standard deviation of 0.42 meV, which is four spacings of the lower half of the modes. The modes have Bose–Einstein statistics, and the structure is frozen at every temperature. Anharmonicity, the long free paths of sound waves, any electrons' heat and a film's interfaces are left out.", "known_error": "It usually reads low, and it failed its check on changes. For about 35 chalcogenide glasses and films at room temperature, it gave a median of about 0.75 of the measured value, and 0.6 to 1.15 for eight in ten. Most bulk selenides read about 0.7, as did Ge₂Sb₂Te₅, the best-measured film, while one laboratory's films and two Te-rich glasses mostly read high. It followed the changes among bulk Ge–Ga–Se glasses, but among like tellurides it did worse than assuming none. Other temperatures are unchecked, and many such glasses soften or crystallise below 600 K.", "at_300_k_w_per_m_k": 0.15, "along_x_y_and_z_at_300_k_w_per_m_k": [0.166, 0.124, 0.16], "by_temperature_w_per_m_k": {"100 K": 0.135, "150 K": 0.143, "200 K": 0.147, "250 K": 0.149, "300 K": 0.15, "400 K": 0.151, "500 K": 0.152, "600 K": 0.152}}, "dielectric_response": {"method": "Perturbation theory in r²SCAN+rVV10 by our DFT code, on one shifted k-point, with the ions' part from the harmonic modes at Γ. One soft mode can dominate that part in a cell.", "known_error": "These weren't checked against measurements, and defect levels in a quenched cell's gap can inflate them. In 99 chalcogenide cells the electronic constant was a median 6% above that of a method in VASP, and the static one 9%. In this cell, the program warned that the k-points may be too few for this response.", "electronic_dielectric_constant": 8.13, "static_dielectric_constant": 11.2, "mean_born_charges_e": {"As": 0.77, "Ge": 2.21, "Se": -1.34}}, "run_times": ["r²SCAN+rVV10 relaxation, perturbation theory with a field and Allen–Feldman sums in our DFT code (100 atoms): 716 s on 16 vCPUs (AMD EPYC)."]}